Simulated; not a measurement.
{"formula": "C24H18Cu2I2N4O3", "space_group": "C2", "property": "point defect", "of": {"defect": "Cu vacancy"}, "method": {"name": "r²SCAN+rVV10 supercell at one k-point, searched from several starting structures in PBEsol, corrected for its size, and set against HSE06's band edges", "program": "VASP 6.6.1, with our DFT code for the band edges and the permittivity, and pydefect 0.10.1 for the correction"}, "notes": ["Charges from +3 to −1 were calculated, in a supercell of 159 atoms whose images lie 8.8 Å apart. There, at one mean-value k-point, away from Γ, VASP relaxed five defect structures with PBEsol, and then, with r²SCAN+rVV10, the best at each charge that the defect held. A relaxation stops, often at its first step in the second functional, once it is predicted to gain under 4 meV more in the first or 8 meV in the second, and that gain is counted. One that runs out of steps may have up to 50 meV left. The size correction (after Kumagai and Oba) uses a static permittivity of 3.8 to 5.5 by axis.", "The remaining notes are on the crystal's structure and ground state.", "r²SCAN binds monovalent Cu in halides too weakly against divalent Cu and the metal, by 0.3 to 0.5 eV for each Cu atom in our tests against measurement. So it makes the real CuCl, CuBr and CuI unstable, and halides with less Cu too stable.", "r²SCAN+rVV10 puts Cu's and Ag's filled d levels too high, so such a compound's gap is typically 0.6 to 1.1 eV too narrow, and can close."], "caution": "Some of these results are doubtful; see the notes after them.", "values": {"host_band_gap_eV": 2.38, "stable_charges": [0, -1], "further_charges_may_be_stable": true, "transition_levels": [{"charges": "0/-1", "above_valence_band_eV": null, "below_conduction_band_eV": null}], "formation_energy_with_fermi_level_at_valence_band_top_eV": {"0": null, "-1": 1.5}, "formation_energy_with_fermi_level_in_mid_gap_eV": 0.31, "growth_for_these_energies": {"chemical_potentials_from_elements_at_0_K_eV": {"Cu": 0.0}, "in_equilibrium_with": ["the phases into which the crystal would decompose, in its place", "elemental C", "elemental Cu", "solid (NH₄)₂CO₃·H₂O from OQMD", "solid H₂O from the Materials Project"]}}, "structure": {"cell": {"a": 31.136, "b": 4.059, "c": 8.848, "beta": 98.56}, "sites": [["N", "4c", 0.1059, 0, 0.6187], ["N", "4c", 0.1987, 0.5631, 0.237], ["H", "4c", 0.0077, 0.6583, 0.2894], ["H", "4c", 0.0391, 0.4168, 0.5349], ["H", "4c", 0.0604, 0.1053, 0.0832], ["H", "4c", 0.0897, 0.5744, 0.2151], ["H", "4c", 0.1089, 0.8744, 0.9093], ["H", "4c", 0.1327, 0.8896, 0.6755], ["H", "4c", 0.1492, 0.3613, 0.0828], ["H", "4c", 0.1878, 1.0008, 0.5515], ["H", "4c", 0.2428, 0.7831, 0.4039], ["Cu", "4c", 0.2442, 0.4677, 0.1034], ["C", "4c", 0.0174, 0.4808, 0.7519], ["C", "4c", 0.0237, 0.394, 0.9051], ["C", "4c", 0.044, 0.3507, 0.6544], ["C", "4c", 0.0565, 0.176, 0.9636], ["C", "4c", 0.0774, 0.1353, 0.7117], ["C", "4c", 0.0835, 0.0491, 0.8665], ["C", "4c", 0.0976, 0.9514, 0.465], ["C", "4c", 0.1234, 0.621, 0.2609], ["C", "4c", 0.1338, 0.8024, 0.3951], ["C", "4c", 0.1564, 0.5032, 0.1873], ["C", "4c", 0.1776, 0.8554, 0.4497], ["C", "4c", 0.2086, 0.7339, 0.3674], ["O", "2a", 0, 0.5618, 0], ["O", "4c", 0.0636, 0.0256, 0.3835], ["I", "4c", 0.2013, 0.484, 0.8271]], "relaxed_in": "r²SCAN+rVV10", "starting_structure": "a measured one from the Crystallography Open Database"}, "ground_state": {"method": "r²SCAN+rVV10", "program": "our DFT code", "energy_above_hull_meV_per_atom": 227, "magnetic_order": "none"}, "notes_on_the_results": {"notes": ["Aligned by the mean electrostatic potential, HSE06's valence-band top lies 0.61 eV below r²SCAN+rVV10's, and its conduction-band bottom 0.32 eV above r²SCAN+rVV10's, whose gap is 1.44 eV with the supercell's settings. These values leave out spin–orbit coupling, which narrows the ground state's gap by 0.04 eV. Unless it is said below, a deep level stays put while those edges move, so its depth changes by that edge's shift.", "The level (0/−1) isn't settled: at a charge of 0, no state was found that holds its hole, but with a calculated band mass of 1.4 free-electron masses that would be bound too tightly for a hydrogen-like model. It isn't known whether the defect can turn positive.", "At a charge of −1, its nearest N (at first 2.01 Å away) moves about 0.1 Å outwards.", "By these energies the crystal can't form from H₂, I₂, N₂ and O₂ at 1000 K and 1 bar (−0.71 eV for H, −1.06 eV for I, −1.03 eV for N and −1.10 eV for O), so, of the growths that its competing phases allow, the one that needs the least of those gases is taken, whether or not it is the best. These energies put the crystal 227 meV per atom above its competing phases of other formulas, so it is taken as level with them, which narrows the chemical potentials' range or fixes them.", "These further numbers aren't settled. With a calculated band mass of 1.4 free-electron masses, a hydrogen-like model would bind the hole at a charge of 0 by roughly 0.95 eV, though it doesn't hold for so tight an orbit.", "These numbers aren't settled, and are only for information. With the Fermi level at the valence-band top, the formation energy came out at 1.25 eV or less at a charge of 0. A bound isn't a run's energy, but that of the next charge with a weakly bound carrier added.", "With the Fermi level less than 0.88 eV below the conduction-band bottom its energy is below zero, so it would form until it had pushed the Fermi level back. No growth is in equilibrium with so unstable a crystal. Its own atoms' chemical potentials are on average 0.23 eV higher than those that are used, and one element's may be many times that, which would shift the formation energies, but not the levels.", "The remaining notes are on the crystal's structure and ground state.", "Its volume ends 5% smaller than in the measured structure from which it began. The calculation leaves out thermal and zero-point expansion."], "on_the_method": {"known_error": "This sort of defect wasn't checked systematically, but donors' levels deeper than 0.1 eV were 0.4 eV from measured ones on average, and anion vacancies' 0.6 eV; formation energies were 0.5 eV off for Schottky and Frenkel pairs, nearly all in halides, and a like calculation of neutral oxygen vacancies was 0.8 eV off."}}, "run_times": {"this_property": ["Our DFT code, r²SCAN single point, 2 runs (53 atoms): 20 s (36 k-points) and 31 s (80 k-points) on 16 vCPUs (AMD EPYC).", "Our DFT code, r²SCAN single point with band energies, 2 runs (53 atoms, 36 k-points): 21 s (bands at 10 k-points) and 31 s (bands at 50 k-points) on 16 vCPUs (AMD EPYC).", "Our DFT code, HSE06 single point with band energies (53 atoms, 49 k-points, bands at 1 k-point): 9.3 min on 32 vCPUs (Intel Xeon).", "Our DFT code, r²SCAN single point with band energies (53 atoms, 49 k-points, bands at 4 k-points): 17 s on 16 vCPUs (AMD EPYC).", "Our DFT code, r²SCAN DFPT Γ-point phonons, permittivity and Born charges with their ground state (53 atoms, 48 k-points, further k-points of its own for the field's response): 9.4 min on 16 vCPUs (AMD EPYC).", "pydefect, finite-size charge corrections, 4 runs: 3 to 4 s each on 4 vCPUs, summing to 13 s.", "Its runs, timed or not, include those on the perfect crystal, and any on an element, but not those behind its hull of competing phases."]}}